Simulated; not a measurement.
{"formula": "Rb3PbSn2Cl9", "space_group": "P-3m1", "property": "refractive index and optical absorption", "method": {"name": "r²SCAN with spin–orbit coupling, by independent particles, with the shift that would give HSE06's gap without the coupling, and without excitons, local fields or phonons", "program": "dft", "known_error": "In our tests it missed 15 measured gaps of compounds of Tl, Pb or Bi by 0.4 eV on average, mostly too low, and eight refractive indices were 4% too high."}, "notes": ["Each transition is smeared by 0.1 eV, which limits how well an onset is placed.", "If this is a halide perovskite, its gap with the coupling is far too narrow: in our tests by 0.5 eV with germanium, and in static cubic cells by 1.1 to 2.1 with tin and 1.5 with lead.", "The remaining notes are on the crystal's structure and ground state.", "Without spin–orbit coupling, the gap in r²SCAN+rVV10 of a compound of Pb, Bi or Po can be far wider than the real one, as it is in PbTe and Bi₂Te₃.", "With spin–orbit coupling a gap in r²SCAN+rVV10 is usually too narrow, so it needn't be nearer the real one than the gap without."], "caution": "Some of these results are doubtful; see the notes after them.", "values": {"refractive_index_at_long_wavelengths": 2.14, "electronic_permittivity": 4.58, "refractive_index_at_589_nm": 2.47, "refractive_index_at_589_nm_by_polarisation": {"across c": 2.44, "along c": 2.52}, "birefringence_at_long_wavelengths": 0.019, "birefringence_at_589_nm": 0.076, "abbe_number": null, "onset_of_direct_absorption_at_1_per_μm_eV": 1.17, "onset_above_band_gap_eV": 0.2, "onset_of_direct_absorption_at_10_per_μm_eV": 2.4, "direct_absorption_at_589_nm_per_μm": 7.5, "efficiency_of_an_ideal_solar_cell_0.5_μm_thick_by_direct_absorption_percent": 26.0}, "structure": {"cell": {"a": 7.767, "c": 9.809}, "sites": [["Rb", "1a", 0, 0, 0], ["Rb", "2d", "1/3", "2/3", 0.2811], ["Pb", "1b", 0, 0, 0.5], ["Sn", "2d", "1/3", "2/3", 0.831], ["Cl", "3e", 0.5, 0, 0], ["Cl", "6i", 0.1637, 0.8363, 0.6796]], "relaxed_in": "r²SCAN+rVV10", "starting_structure": "a calculated one from the Alexandria database"}, "ground_state": {"method": "r²SCAN+rVV10", "program": "dft", "energy_above_hull_meV_per_atom": 80, "magnetic_order": "none"}, "notes_on_the_results": {"notes": ["Every transition is moved up by 0.32 eV, which without the coupling would make the least direct gap 1.67 eV, as in HSE06. The coupling narrows r²SCAN's least direct gap by 0.70 eV, to 0.65 eV, which the shift makes 0.97 eV. It narrows r²SCAN's band gap by 0.70 eV, and the same change turns the 1.67 eV in HSE06 into 0.97 eV.", "The polarisations' onsets lie close together: their spread, from where one reaches 1 per μm to where all do, is 0.02 eV.", "Up to 8 eV, the mean ε₂, smoothed by 0.1 eV, has 6 peaks, of which the lowest in energy and the most prominent are 0.68 at 1.3 eV, 3.2 at 2.9 eV, 3.6 at 3.5 eV and 2.4 at 6.6 eV.", "Light of 589 nm lies above the direct gap, so the index there is the real part of a complex one, which we haven't tested and which can change fast with the wavelength. The mean index rises by 0.1095 from 656 to 486 nm, for an Abbe number of 13.4, which doesn't count, since the crystal absorbs at or near those wavelengths.", "Sunlight (AM1.5G) offers 50.2 mA/cm² above the band gap of 0.97 eV, of which a film 500 nm thick on a mirror, with no reflection at its front, absorbs 41.9. With only the radiative loss of a perfect absorber with that gap, a film's efficiency would be 26.0%.", "Without the coupling, by the same functional and shift, absorption would reach 1 per μm at 1.73 eV, which is 0.06 eV above its band gap of 1.67 eV; the spread between polarisations would be 0.10 eV; at 589 nm the absorption would be 5.1 per μm and the index 2.34; a film's efficiency would be 27.5%."]}, "run_times": {"this_property": ["r²SCAN single point, 2 runs (15 atoms): 6 s (18 k-points) and 21 s (100 k-points) on 4 vCPUs.", "r²SCAN single point with band energies (15 atoms, 18 k-points, bands at 44 k-points): 9 s on 16 vCPUs (Intel Xeon).", "r²SCAN single point with band energies (15 atoms, 18 k-points, bands at 11 k-points): 10 s on 4 vCPUs (AMD EPYC).", "HSE06 single point with band energies (15 atoms, 36 k-points, bands at 1 k-point): 42 s on 16 vCPUs (Intel Xeon).", "r²SCAN+SOC single point with band energies (15 atoms, 18 k-points, with a search for the band edges over many further k-points): 18 s on 16 vCPUs (Intel Xeon).", "r²SCAN+SOC single point with independent-particle optics (15 atoms, 4×4×4 k-mesh, 12×12×12 k-mesh for the optics, 308 bands): 16 min on 16 vCPUs (Intel Xeon).", "r²SCAN single point with independent-particle optics (15 atoms, 4×4×4 k-mesh, 12×12×12 k-mesh for the optics, 154 bands): 2.5 min on 16 vCPUs (Intel Xeon).", "r²SCAN single point with independent-particle optics (15 atoms, 36 k-points, 154 bands, k·p interpolation between the k-points): 84 s on 4 vCPUs (Intel Xeon).", "Together these used 5.4 vCPU-hours."]}}